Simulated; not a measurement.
{"title": "First ligand exchange, on AlN(10-10), with one OH on each top Al and one H on each top N: AlMe₃ monomer binds at O–H and loses Me as CH₄", "sort": "first ligand exchange", "process": "Steps of this sort occur in a precursor's half-cycle of atomic layer deposition. These molecules and this surface are one of many combinations that were calculated for comparison, and need not be a working process.", "equation": "O–H* + AlMe₃ → O–AlMe₂* + CH₄", "notation": "A star marks what is bound to the surface. Me is methyl. AlMe₃ arrives as a monomer. Such compounds can form dimers or chains, and the energies leave out what it takes to part those.", "surface": "AlN(10-10), with one OH on each top Al and one H on each top N", "molecules": ["AlMe₃, trimethylaluminium (TMA)", "CH₄, methane"], "series": [{"series": "on several surfaces: AlMe₃ monomer binds at X–H and loses Me as CH₄", "what_changes": "the surface", "here": "AlN(10-10), with one OH on each top Al and one H on each top N"}, {"series": "on AlN(10-10), with one OH on each top Al and one H on each top N: MMe₃ binds at O–H and loses Me as CH₄", "what_changes": "the central atom M", "here": "Al (monomer)"}], "method": {"slab": "The slab was cut from the bulk crystal, with 4 bilayers and the same ending on its back. That and the lowest 2 bilayers are held. The best arrangements from annealing with the learned potential PET-MAD-S were at most 0.01 eV lower in DFT. The cell has r²SCAN+rVV10's own lattice constants. For this record DFT relaxed all but the 66 held atoms of the slab's 132 (Al₄₈N₄₈H₂₄O₁₂), in a periodic cell of 10.56 by 9.95 Å at 118° (0.93 nm²) that is 30 Å high. Any DFT that went into making the slab beforehand, as for its lattice constants, was done in our DFT code, another plane-wave PAW code.", "dft": "Plane-wave PAW DFT in VASP 6.6.1, with a cutoff of 500 eV, the Γ point alone, Gaussian smearing of 0.01 eV and a dipole correction. Each gas is one molecule in a box, at the same cutoff. The PAW datasets are VASP's Al, C_GW_new, H_GW, N_GW_new and O_GW_new, whose projectors are applied in real space on slabs. Structures were converged on r²SCAN+rVV10's own forces, to 0.03 eV/Å unless a doubt says otherwise, by our optimiser, in which a learned potential only chooses the next point. Each energy is then a single point from a fresh start, with its total moment held at a whole number. Where a closed shell on a slab had orbitals that polarise easily, or a narrow gap, a start with opposed moments was tried too, and a triplet if that won, if the gap was narrow or, in r²SCAN+rVV10, if one atom had filled and empty levels close together. A molecule with a small gap was tried at other total moments. Other methods began from r²SCAN+rVV10's moments, and on a slab kept an open shell's total. The lowest state is given, and that search can miss a lower one. The values in HSE06-D3(BJ), rev-vdW-DF2 and RPBE are such single points on r²SCAN+rVV10's structures, and not those methods' own minima or saddles. RPBE has no dispersion term, so can put a state that dispersion binds, as it does a large adsorbed molecule, far too high. Short launches in RPBE start each run, seed its spins, and print the charges of r²SCAN+rVV10's orbitals, which they then hold still. Their energies and forces, of which VASP can warn, aren't used.", "search": "Paths were searched with the potential PET-MAD (PET-MAD-S 1.6, learned from r²SCAN without spin), with D3(BJ) added. From 8 choices of reacting atoms it relaxed 233 poses with the bonds half made, tried to climb from 33 of them to saddles, and drove the bonds from 20 other starts, and found 51 paths, repeats included. The choices were of these sorts: at an OH bonded to one Al, with that group's own hydrogen; at an OH bonded to one Al, with the proton of a neighbour, an OH bonded to one Al; at an OH bonded to one Al, with that group's own hydrogen, from a start that also touches an OH bonded to one Al. A second learned potential made 172 further searches for saddles and relaxed 200 poses of the adsorbed gas. 10 of the lowest paths were then tried in DFT. The record gives one that runs downhill from the gas if there is one, and otherwise the lowest, preferring those without side reactions. Each saddle has a negative curvature in DFT, and was followed down on both sides. A lower path, or another reaction altogether, may exist. Any barrier between the gas and the path's start wasn't searched for in DFT.", "zero_point_terms": "They are harmonic, from the vibrations of 19 atoms at and around the reacting bonds, with all the others held. Each is for r²SCAN+rVV10's own states, and needn't suit a method whose value is between others. DFT's are from central differences of 0.03 Å, which soften the turning of an X–H, so that a free H₂'s or HF's reads up to about 200i cm⁻¹. "}, "known_errors": ["This sort of step missed our check against measurements. Against 4 measured apparent activation energies, of silanes with silica's OH and of water with Al–CH₃, with zero-point terms added, r²SCAN+rVV10 was off by 0.27 eV on average (31% of their mean size), and too low in 2. On the same structures the error was 0.26 eV (30%) in HSE06-D3(BJ), 0.28 eV (33%) in rev-vdW-DF2, 0.48 eV (56%) in RPBE. Of 5 differences over 0.3 eV between those cases, r²SCAN+rVV10 had the right sign in 3, and was off by 0.45 eV (55%) on average. One reference was measured in supercritical CO₂, and one is our slope through two measured rates. No barrier of a metal precursor, or on a nitride, was checked. As a rough test of energies, one molecule's ligand exchanges in r²SCAN+rVV10 released this share of a whole cycle's measured heat, which includes the film's condensation: 72% for Al₂O₃. These checks, and any counts of repeated searches, are from calculations in our DFT code, another code. On our DFT code's structures for 81 cases, VASP's barriers and energies differed from that code's by a mean 0.016 eV in r²SCAN+rVV10 (1.4% of their mean size), by 0.009 eV or less in HSE06-D3(BJ) and RPBE (under 1%), and by 0.031 eV in rev-vdW-DF2 (3%). In the 38 quickest of 64 cases that were repeated whole, r²SCAN+rVV10's values differed by a median 0.013 eV (1%). But three of those searches ended with another path or site, and had values up to fourfold, or 1.5 eV, apart.", "In 97 random steps of this kind, searched with one potential, a second search with twice the tries found a path more than 0.1 eV lower, or one with no barrier, in 16, where barriers averaged 0.9 eV. Three slower ones hadn't ended, and neither search can find a mechanism that wasn't among its routes.", "In our DFT code, a finer k-mesh moved barriers and reaction energies by under 0.01 eV on average (under 1%), and by 0.17 eV at most.", "Energies are electronic ones, extrapolated to no smearing, with no zero-point, thermal or entropy terms and no spin–orbit coupling. They hold for this slab and coverage, and the slab's size wasn't varied for this case."], "reacting_bonds": {"site_and_mechanism": "at an OH bonded to one Al, with that group's own hydrogen, from a start that also touches an OH bonded to one Al", "bonds_to_form": ["H102–C138", "Al133–O101"], "bonds_to_break": ["O101–H102", "Al133–C138"], "pairs_that_the_search_drew_together": ["Al133–O97"]}, "outcome": "One saddle was found on the path.", "values": [{"quantity": "barrier", "definition": "The energy of the saddle less that of the adsorbed complex. The path itself starts 0.21 eV above the latter, and no barrier between those two was calculated.", "eV": {"r²SCAN+rVV10": 0.65, "HSE06-D3(BJ)": 0.69, "rev-vdW-DF2": 0.62, "RPBE": 0.59}, "agreement": "The slab's 3 methods with dispersion span 0.07 eV, or 11% of r²SCAN+rVV10's value.", "zero_point_term_to_add_eV": {"r²SCAN+rVV10": -0.07}}, {"quantity": "saddle's energy from the gas", "definition": "The energy of the saddle less that of the reactants apart. It's negative where the saddle lies below the gas's level.", "eV": {"r²SCAN+rVV10": -0.83, "HSE06-D3(BJ)": -0.82, "rev-vdW-DF2": -0.65, "RPBE": 0.33}, "agreement": "The slab's 3 methods with dispersion agree on the sign, and span 0.18 eV, or 22% of r²SCAN+rVV10's value. RPBE, without dispersion, has the opposite sign to r²SCAN+rVV10.", "zero_point_term_to_add_eV": {"r²SCAN+rVV10": 0.01}}, {"quantity": "reverse barrier", "definition": "The energy of the saddle less that of the path's end.", "eV": {"r²SCAN+rVV10": 2.23, "HSE06-D3(BJ)": 2.23, "rev-vdW-DF2": 2.19, "RPBE": 2.34}, "agreement": "The slab's 3 methods with dispersion span 0.04 eV, or 2% of r²SCAN+rVV10's value.", "zero_point_term_to_add_eV": {"r²SCAN+rVV10": -0.07}}, {"quantity": "adsorption energy", "definition": "The energy of the adsorbed complex less that of the reactants apart. It's negative where the gas binds, before it reacts. Only places near the reacting sites were searched.", "eV": {"r²SCAN+rVV10": -1.48, "HSE06-D3(BJ)": -1.5, "rev-vdW-DF2": -1.27, "RPBE": -0.26}, "agreement": "The slab's 3 methods with dispersion agree on the sign, and span 0.23 eV, or 16% of r²SCAN+rVV10's value. RPBE, without dispersion, has the same sign as r²SCAN+rVV10.", "zero_point_term_to_add_eV": {"r²SCAN+rVV10": 0.08}}, {"quantity": "reaction energy", "definition": "The energy of the products apart less that of the reactants apart. It's negative where the step releases energy. The surface after was relaxed from this path's end, and may not be in its lowest form.", "eV": {"r²SCAN+rVV10": -2.93, "HSE06-D3(BJ)": -2.89, "rev-vdW-DF2": -2.72, "RPBE": -2.1}, "agreement": "The slab's 3 methods with dispersion agree on the sign, and span 0.21 eV, or 7% of r²SCAN+rVV10's value. RPBE, without dispersion, has the same sign as r²SCAN+rVV10.", "zero_point_term_to_add_eV": {"r²SCAN+rVV10": 0.05}}, {"quantity": "reaction energy before anything leaves", "definition": "The energy of the path's end less that of the reactants apart.", "eV": {"r²SCAN+rVV10": -3.07, "HSE06-D3(BJ)": -3.04, "rev-vdW-DF2": -2.84, "RPBE": -2.02}, "agreement": "The slab's 3 methods with dispersion agree on the sign, and span 0.23 eV, or 7% of r²SCAN+rVV10's value. RPBE, without dispersion, has the same sign as r²SCAN+rVV10.", "zero_point_term_to_add_eV": {"r²SCAN+rVV10": 0.08}}, {"quantity": "desorption energy of what leaves", "definition": "The energy of the products apart less that of the path's end. It includes the surface's relaxation afterwards, and no barrier to it was searched for.", "eV": {"r²SCAN+rVV10": 0.14, "HSE06-D3(BJ)": 0.15, "rev-vdW-DF2": 0.12, "RPBE": -0.09}, "agreement": "The slab's 3 methods with dispersion agree on the sign, and span 0.03 eV, or 21% of r²SCAN+rVV10's value. RPBE, without dispersion, has the opposite sign to r²SCAN+rVV10.", "zero_point_term_to_add_eV": {"r²SCAN+rVV10": -0.02}}], "rate_constants": {"about": "log₁₀ of rates in s⁻¹ over one saddle at one site, by harmonic transition-state theory. Each takes its method's energies, and r²SCAN+rVV10's quantum vibrations of the atoms that the zero-point terms cover, with those under 50 cm⁻¹ raised to that. The spread is that of the methods with dispersion. It isn't the whole error, since tunnelling, other paths, anharmonic motion and the other atoms' entropy are left out. None is given where a barrier is too low for the theory, or from a molecule that the method binds by under 3kT. They haven't been checked against measurements, and aren't rates of growth or etching.", "tables": [{"of": "From the gas over the saddle. It's for a free site and an ideal gas at 1 Torr, and holds while adsorbed molecules mostly desorb again. None is given where they would mostly fill the site.", "rates": [{"celsius": 400, "log10_per_second": {"r²SCAN+rVV10": null, "HSE06-D3(BJ)": null, "rev-vdW-DF2": 4.0, "RPBE": -3.3}}]}, {"of": "From the adsorbed complex over the saddle. The molecule can desorb instead, so this doesn't rank gases by how readily they react.", "rates": [{"celsius": 100, "log10_per_second": {"r²SCAN+rVV10": 4.8, "HSE06-D3(BJ)": 4.3, "rev-vdW-DF2": 5.1, "RPBE": 5.6}, "spread_in_decades": 0.8}, {"celsius": 200, "log10_per_second": {"r²SCAN+rVV10": 6.5, "HSE06-D3(BJ)": 6.1, "rev-vdW-DF2": 6.7, "RPBE": 7.1}, "spread_in_decades": 0.6}, {"celsius": 300, "log10_per_second": {"r²SCAN+rVV10": 7.6, "HSE06-D3(BJ)": 7.2, "rev-vdW-DF2": 7.8, "RPBE": 8.1}, "spread_in_decades": 0.6}, {"celsius": 400, "log10_per_second": {"r²SCAN+rVV10": 8.4, "HSE06-D3(BJ)": 8.1, "rev-vdW-DF2": 8.5, "RPBE": 8.8}, "spread_in_decades": 0.4}]}, {"of": "Backwards from the path's end over the saddle. The molecule can desorb instead, so this doesn't rank gases by how readily they react.", "rates": [{"celsius": 100, "log10_per_second": {"r²SCAN+rVV10": -18.9, "HSE06-D3(BJ)": -18.9, "rev-vdW-DF2": null, "RPBE": null}}, {"celsius": 200, "log10_per_second": {"r²SCAN+rVV10": null, "HSE06-D3(BJ)": -12.8, "rev-vdW-DF2": null, "RPBE": null}}]}]}, "notes": ["A separate search over sites and conformers found no product of this equation alone that lies more than 0.05 eV below this path's.", "HSE06-D3(BJ)'s exact exchange is on VASP's coarser grid (PRECFOCK = Fast). "], "states": {"about": "All of these are r²SCAN+rVV10's, unless a key names another method. An atom's number is its place in the cell, and a bonded neighbour is any atom within about 1.3 times the sum of the covalent radii, which at a saddle can be a mere contact. Energies count from the surface before the step, with any arriving gas far away. An imaginary wavenumber is from DFT's curvature along a direction that the optimiser's model gave, so its size is roughly a lower limit. Stiff vibrations are the harmonic ones above 1300 cm⁻¹, of the atoms around the reacting bonds alone. A slab's gap and edges are those of the whole thin slab at its k-points, surface states and underside included, so they aren't the material's own. Where a molecule has no bound empty level, its LUMO is a state of its box. The dipole is the whole cell's, and is positive where its positive end is on top. Bader's charges are from VASP's smooth valence density, in basins that critic2 found, and in tests lay up to 0.23 e from those of our DFT code (about 6% of Si's, and 10% of H's). ", "in_order": [{"state": "the surface before the step", "is": "a minimum", "lengths_Å": {"O101–H102": 0.97}, "stiff_vibrations_per_cm": [3752, 3759], "bonded_neighbours_Å": {"O97": "H98 0.97, Al85 1.74", "O101": "H102 0.97, Al87 1.74", "H102": "O101 0.97"}, "bader_charges_e": {"O97": -1.47, "O101": -1.46, "H102": 0.64}, "gap_eV": {"r²SCAN+rVV10": 5.09, "HSE06-D3(BJ)": 5.85}, "band_edges_from_the_vacuum_eV": {"r²SCAN+rVV10": {"highest_filled": -6.95, "lowest_empty": -1.85}, "HSE06-D3(BJ)": {"highest_filled": -7.55, "lowest_empty": -1.69}}, "dipole_e_Å": -0.01}, {"state": "the arriving gas", "is": "a molecule of AlC₃H₉", "lengths_Å": {"Al133–C138": 1.95}, "bonded_neighbours_Å": {"Al133": "C138 1.95, C134 1.95, C142 1.95", "C138": "H139 1.09, H140 1.10, H141 1.10, Al133 1.95"}, "bader_charges_e": {"Al133": 2.25, "C138": -0.66}, "homo_lumo_gap_eV": {"r²SCAN+rVV10": 5.73, "HSE06-D3(BJ)": 6.39}}, {"state": "the adsorbed complex", "is": "a minimum off the path, the lowest that was found with the gas whole, which may lie at another site", "energy_eV": -1.48, "lengths_Å": {"Al133–C138": 1.99, "Al133–O97": 1.91, "Al133–H98": 2.35}, "bonded_neighbours_Å": {"O97": "H98 1.00, Al85 1.77, Al133 1.91", "H98": "O97 1.00", "Al133": "O97 1.91, C134 1.97, C138 1.99, C142 2.01", "C138": "H140 1.10, H141 1.10, H139 1.10, Al133 1.99"}, "bader_charges_e": {"O97": -1.58, "H98": 0.69, "Al133": 2.33, "C138": -0.61, "sum over the atoms from the gas": 0.01}, "gap_eV": {"r²SCAN+rVV10": 3.59, "HSE06-D3(BJ)": 4.37}, "dipole_e_Å": -0.42}, {"state": "the path's start", "is": "a minimum", "energy_eV": -1.28, "lengths_Å": {"H102–C138": 2.58, "Al133–O101": 1.93, "O101–H102": 1.0, "Al133–C138": 1.99, "Al133–O97": 3.11}}, {"state": "the saddle", "is": "a saddle", "energy_eV": -0.83, "lengths_Å": {"H102–C138": 1.67, "Al133–O101": 1.93, "O101–H102": 1.05, "Al133–C138": 2.16, "Al133–O97": 2.35}, "angles_deg": {"O101–H102–C138": 150, "Al133–C138–H102": 58, "H102–O101–Al133": 73, "C138–Al133–O101": 80}, "imaginary_wavenumber_per_cm": 353, "bonded_neighbours_Å": {"O97": "H98 0.97, Al85 1.74, Al133 2.35", "O101": "H102 1.05, Al87 1.74, Al133 1.93", "H102": "O101 1.05, Al133 1.90", "Al133": "H102 1.90, O101 1.93, O97 2.35, C134 1.97, C142 1.97, C138 2.16", "C138": "H140 1.10, H139 1.10, H141 1.10, Al133 2.16"}, "bader_charges_e": {"O97": -1.49, "O101": -1.56, "H102": 0.59, "Al133": 2.35, "C138": -0.55}, "gap_eV": {"r²SCAN+rVV10": 3.48, "HSE06-D3(BJ)": 4.22}, "dipole_e_Å": -0.38}, {"state": "the path's end", "is": "a minimum", "energy_eV": -3.07, "lengths_Å": {"H102–C138": 1.09, "Al133–O101": 1.75, "O101–H102": 2.65, "Al133–C138": 3.95, "Al133–O97": 1.94}, "bonded_neighbours_Å": {"O97": "H98 0.98, Al85 1.78, Al133 1.94", "O101": "Al87 1.70, Al133 1.75", "H102": "C138 1.09", "Al133": "O101 1.75, O97 1.94, C142 1.96, C134 1.97", "C138": "H140 1.09, H139 1.09, H141 1.09, H102 1.09"}, "bader_charges_e": {"O97": -1.54, "O101": -1.64, "H102": -0.01, "Al133": 2.37, "C138": -0.03}, "gap_eV": {"r²SCAN+rVV10": 3.72, "HSE06-D3(BJ)": 4.52}, "dipole_e_Å": -0.22}, {"state": "the surface after the step", "is": "a minimum", "lengths_Å": {"Al133–O101": 1.75, "Al133–O97": 1.94}, "bonded_neighbours_Å": {"O97": "H98 0.98, Al85 1.78, Al133 1.94", "O101": "Al87 1.70, Al133 1.75", "Al133": "O101 1.75, O97 1.94, C142 1.96, C134 1.97"}, "bader_charges_e": {"O97": -1.54, "O101": -1.64, "Al133": 2.37}, "gap_eV": {"r²SCAN+rVV10": 3.71, "HSE06-D3(BJ)": 4.51}, "band_edges_from_the_vacuum_eV": {"r²SCAN+rVV10": {"highest_filled": -6.05, "lowest_empty": -2.35}, "HSE06-D3(BJ)": {"highest_filled": -6.68, "lowest_empty": -2.18}}, "dipole_e_Å": -0.27}, {"state": "the leaving gas", "is": "a molecule of CH₄", "lengths_Å": {"H102–C138": 1.09}, "bonded_neighbours_Å": {"H102": "C138 1.09", "C138": "H141 1.09, H139 1.09, H102 1.09, H140 1.09"}, "bader_charges_e": {"H102": 0.01, "C138": 0.01}, "homo_lumo_gap_eV": {"r²SCAN+rVV10": 9.67, "HSE06-D3(BJ)": 10.15}}]}, "structures": {"about": "Positions in Å of the reacting groups and the atoms that hold them, with the vacuum along +z. The slab is periodic in its plane, so two bonded atoms may be printed a cell apart. The minima and saddles are r²SCAN+rVV10's.", "the path's start": "Al85 -2.14 7.29 17.16; Al87 0.61 8.76 17.16; O97 -1.73 6.73 18.73; H98 -2.38 6.54 19.41; O101 1.08 8.35 18.82; H102 1.96 8.78 19.01; Al133 0.58 7.71 20.57; C134 0.65 5.69 20.46; H135 -0.26 5.23 20.86; H136 1.49 5.30 21.04; H137 0.75 5.32 19.43; C138 2.17 8.39 21.55; H139 3.12 7.98 21.19; H140 2.11 8.13 22.61; H141 2.26 9.49 21.52; C142 -1.11 8.64 21.04; H143 -1.52 9.19 20.19; H144 -1.90 7.97 21.39; H145 -0.95 9.37 21.84", "the saddle": "Al85 -2.13 7.30 17.14; Al87 0.58 8.75 17.12; O97 -1.77 6.81 18.78; H98 -2.50 6.42 19.28; O101 0.71 8.13 18.75; H102 1.26 8.52 19.56; Al133 -0.29 7.73 20.35; C134 -0.07 5.87 20.96; H135 -1.02 5.35 21.11; H136 0.50 5.79 21.90; H137 0.49 5.27 20.22; C138 1.43 8.74 21.21; H139 2.43 8.29 21.24; H140 1.04 8.58 22.22; H141 1.55 9.83 21.14; C142 -1.72 9.02 20.76; H143 -1.75 9.84 20.02; H144 -2.73 8.59 20.76; H145 -1.58 9.51 21.73", "the path's end": "Al85 -2.13 7.31 17.11; Al87 0.58 8.73 17.19; O97 -1.87 6.83 18.80; H98 -2.64 6.38 19.19; O101 0.66 8.14 18.78; H102 2.05 8.68 20.97; Al133 -0.43 7.42 19.95; C134 0.27 5.73 20.67; H135 -0.47 5.18 21.27; H136 1.13 5.89 21.33; H137 0.62 5.02 19.90; C138 2.65 9.10 21.78; H139 3.68 8.76 21.69; H140 2.24 8.77 22.73; H141 2.62 10.19 21.73; C142 -1.32 8.74 21.11; H143 -1.82 9.52 20.52; H144 -2.08 8.30 21.77; H145 -0.61 9.26 21.77"}, "run_times": ["search for the step's paths with the learned potential PET-MAD and D3(BJ) (145 atoms): 5,557 s on 16 vCPUs (AMD EPYC).", "first guesses at the step's saddles with the learned potential PET-MAD and D3(BJ) (145 atoms): 621 s on 16 vCPUs (AMD EPYC).", "searches for saddles and their ends with a learned potential, and not DFT, 3 runs (145 atoms): 38 to 164 s each on one shared H100.", "turning groups about their bonds, with no energies: 4 s on 4 vCPUs (AMD EPYC).", "relaxations with a learned potential, and not DFT, 2 runs (140 to 145 atoms): 26 to 55 s each on one shared H100.", "checks of the proposed structures with the learned potential PET-MAD and D3(BJ), 2 runs (145 atoms): 57 to 237 s each on 8 vCPUs (AMD EPYC, Intel Xeon).", "r²SCAN+rVV10 relaxation in VASP, with the learned potential PET-MAD choosing the steps, 10 runs (132 to 145 atoms): 222 to 877 s each on 32 vCPUs (AMD EPYC, Intel Xeon).", "r²SCAN+rVV10 single point in VASP, after a rough start in RPBE, 13 runs (132 to 145 atoms): 191 to 340 s each on 32 vCPUs (AMD EPYC, Intel Xeon).", "r²SCAN+rVV10 relaxation of a molecule in VASP, with the learned potential PET-MAD choosing the steps, 3 runs (5 to 13 atoms): 129 to 1,055 s each on 8 vCPUs (AMD EPYC).", "r²SCAN+rVV10 single point of a molecule in VASP, after a rough start in RPBE, 3 runs (5 to 13 atoms): 113 to 161 s each on 8 vCPUs (AMD EPYC).", "r²SCAN+rVV10 search for saddles and their ends in VASP, with the learned potential PET-MAD choosing the steps (145 atoms): 9,745 s on 32 vCPUs (AMD EPYC).", "search for the lowest product with the learned potential PET-MAD and D3(BJ) (145 atoms): 541 s on 16 vCPUs (Intel Xeon).", "rev-vdW-DF2 single point of a molecule in VASP, after a rough start in RPBE, 2 runs (5 to 13 atoms): 45 to 67 s each on 8 vCPUs (AMD EPYC).", "RPBE single point of a molecule in VASP, after a rough start in RPBE, 2 runs (5 to 13 atoms): 27 to 40 s each on 8 vCPUs (AMD EPYC).", "HSE06-D3(BJ) single point of a molecule in VASP, after a rough start in RPBE, 2 runs (5 to 13 atoms): 24 to 89 s each on 8 vCPUs (AMD EPYC).", "rev-vdW-DF2 single point in VASP, after a rough start in RPBE, 5 runs (132 to 145 atoms): 146 to 377 s each on 16 vCPUs (AMD EPYC, Intel Xeon).", "RPBE single point in VASP, after a rough start in RPBE, 5 runs (132 to 145 atoms): 120 to 159 s each on 16 vCPUs (AMD EPYC, Intel Xeon).", "HSE06-D3(BJ) single point in VASP, after a rough start in RPBE, 5 runs (132 to 145 atoms): 340 to 520 s each on 32 vCPUs (AMD EPYC).", "r²SCAN+rVV10 force constants by finite differences in VASP, 5 runs (132 to 145 atoms): 1,777 to 9,904 s each on 32 vCPUs (AMD EPYC).", "r²SCAN+rVV10 force constants by finite differences in VASP, 2 runs (5 to 13 atoms): 713 to 3,906 s each on 8 vCPUs (AMD EPYC)."]}